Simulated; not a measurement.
{"formula": "LuBiO4", "space_group": "P2_1/c", "property": "band gap's change with temperature", "method": {"name": "the non-adiabatic theory of Allen, Heine and Cardona, with r²SCAN's electrons and harmonic phonons from displaced atoms in a supercell", "program": "VASP 6.6.1, with our DFT code for the Born charges, the electronic permittivity and the expansion's effect on the gap; UPET 0.3.1 for the learned potentials; phonopy 4.13.0 to test the phonons; and our own scripts for the force constants, the longest polar waves, Fröhlich's estimate and the expansion", "known_error": "In our tests on tetrahedral group IV, III–V and II–VI semiconductors, 12 slopes near 300 K were typically 12% off measurement, mostly too gentle, and 15 zero-point shifts 40% off (most against the values in Miglio et al., arXiv:2011.12765), mostly too large in size, but other crystals may err far more: in LiH the method missed nearly all of the gap's measured fall from 0 to 300 K."}, "notes": ["The thermal expansion is by the quasi-harmonic approximation to first order, in the learned potential PET-MAD, on a structure that the potential relaxed and DFT didn't. Its strains are put on the cell that is given, and DFT gives their effect on the gap.", "The phonons were calculated in one supercell, of 96 atoms and with one wave vector for its electrons, and interpolated to a mesh of 12×14×10, with a correction for longer polar waves.", "A broadening of the levels by 20 meV leaves the polar phonons' part of the slope unsure by about 20%, and usually too steep.", "With Lu and Bi, spin–orbit coupling can change an edge and its shift.", "Each shift, and each change of the cell, is from the static crystal, whose atoms are at rest. A band edge's shift is positive upward in energy. The edges' wave vectors are the ground state's, and a real or warm crystal may order its valleys otherwise. Excitons, spin–orbit coupling and the phonons' anharmonicity are left out.", "Those runs hold the 4f electrons of Lu in the core.", "Fröhlich's binding, αħω, is what the field of the polar phonons alone would give a carrier at its band edge, and is only for comparison. Its mass is the square of the mean of √m over directions and over the edge's bands, a polar phonon's energy from the edge.", "A band edge's k is in the reciprocal vectors of the cell that is given.", "The remaining notes are on the crystal's structure and ground state.", "The gap in r²SCAN is typically 20 to 30% too narrow, by our tests."], "caution": "Some of these results are doubtful; see the notes after them.", "values": {"slope_at_300_K_meV_per_K": null, "zero_point_shift_meV": null, "shift_at_300_K_meV": null}, "structure": {"cell": {"a": 7.676, "b": 5.371, "c": 7.655, "beta": 96.28}, "sites": [["Lu", "4e", 0.1364, 0.2327, 0.3794], ["Bi", "4e", 0.338, 0.7309, 0.1768], ["O", "4e", 0.1036, 0.5154, 0.1702], ["O", "4e", 0.1672, 0.0179, 0.108], ["O", "4e", 0.3272, 0.5855, 0.9235], ["O", "4e", 0.4165, 0.0971, 0.8222]], "relaxed_in": "r²SCAN", "starting_structure": "a guess, made by putting other elements into another crystal's structure, and relaxing or resizing it with learned potentials"}, "ground_state": {"method": "r²SCAN", "program": "our DFT code", "energy_above_hull_meV_per_atom": 0, "band_gap_eV": 1.16, "band_gap_with_spin_orbit_eV": 1.12, "magnetic_order": "none"}, "notes_on_the_results": {"notes": ["No value is given.", "In r²SCAN a phonon branch is imaginary or nearly so between the wave vectors that were calculated.", "Either the crystal is close to a distortion or the interpolation fails, and harmonic averages can't be trusted.", "The run's numbers follow all the same, and may be far off.", "Relaxed again for the vibrations, in the same cell, the atoms move by up to 0.06 Å.", "At a fixed lattice, zero-point motion moves the valence edge (at a point near k = (0.34, 0, 0.22)) by +255 meV and the conduction edge (at Γ) by −107, and so the gap by −362.", "At 300 K these are +361, −152 and −513 meV.", "For comparison, the long-range field of polar phonons alone would bind a hole by 266 meV (α = 6.3, with ⟨√m⟩² = 5.8 electron masses), and an electron by 67 meV (α = 1.6, with ⟨√m⟩² = 0.36 electron masses).", "That is Fröhlich's αħω, with ε∞ = 5.6, ε₀ = 26.8 and a mean polar phonon of 42 meV.", "The phonons' mean energy is 40 meV.", "The atoms' root mean square displacements along one axis at 0 and 300 K are, in pm: O 5.8 and 9.9; Lu 3.2 and 8.3; Bi 2.7 and 6.9.", "The expansion changes the volume by +0.78% at 0 K and +1.46% at 300 K, by which temperature it has changed a by +0.42%, b by +0.46% and c by +0.64%.", "That would move the gap by −10 meV at 0 K and −8 meV at 300 K, with a slope of −0.014 meV/K.", "A second learned potential, PET-OMat, gives its own expansion, likewise of a structure that it relaxed, which moves the gap by −21 meV at 0 K and −64 meV at 300 K, with a slope of −0.204 meV/K.", "The two potentials differ too much for either to be trusted.", "At a fixed lattice, the gap changes by −0.779 meV/K near 300 K.", "With that expansion, which is itself unsure, the gap's shifts at 0 and 300 K would be −372 and −521 meV, with a slope of −0.793 meV/K.", "None of these shifts is settled.", "Halving that mesh moves the shifts at 0 and 300 K by 17 and 8 meV, and the slope by 0.04 meV/K.", "A hole couples so strongly that it may well trap itself, which this theory leaves out.", "Some phonons come out imaginary or next to zero from the interpolation, and the imaginary ones are left out.", "A second run, in a wider supercell, could outlast the 20 hours that a run is given here.", "In VASP's runs for the vibrations, the gap between the wave vectors of the ground state's edges is 1.22 eV before any shift."]}, "run_times": {"this_property": ["Our DFT code, r²SCAN single point (24 atoms, 72 k-points): 76 s on 4 vCPUs (Intel Xeon).", "Our DFT code, r²SCAN single point, 7 runs (24 atoms, 120 k-points): 8 to 19 s each on 16 vCPUs, summing to 93 s.", "Our DFT code, r²SCAN DFPT permittivity and Born charges with their ground state (24 atoms, 72 k-points, further k-points of its own for the field's response): 2.1 min on 16 vCPUs (AMD EPYC).", "The learned potential PET-MAD, relaxation, and quasi-harmonic phonons in supercells (24-atom unit cell): 3.7 min on 16 vCPUs (AMD EPYC).", "Our DFT code, r²SCAN single point with band energies, 7 runs (24 atoms, 32 k-points): from 8 s to 30 s (both of those: bands at 58 k-points) on 16 vCPUs, summing to 1.9 min.", "The learned potential PET-OMat, relaxation, and quasi-harmonic phonons in supercells (24-atom unit cell): 1.9 min on 16 vCPUs (Intel Xeon)."]}}